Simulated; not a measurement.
{"material": "A free film of wurtzite (P6₃mc) ZnO with (10-10) faces, 6 layers of cations thick, in a 2×1 cell, at its crystal's own lattice, bare, doped with 1 × (1 Ca for Zn) in the cell", "series": ["A free film of wurtzite (P6₃mc) ZnO with (10-10) faces, 6 layers of cations thick, in a 2×1 cell, at its crystal's own lattice, bare, doped with 1 × (a dopant's neutral group) in the cell. What changes is the dopant."], "method": "Plane-wave PAW DFT in VASP 6.6.1, with static nuclei and a 600 eV cutoff, on a neutral periodic film of Zn23CaO24 with 14 Å of vacuum and a dipole correction. It was cut from the crystal's r²SCAN+rVV10 structure (indexed on a cell of 3.231, 3.231 and 5.200 Å at 90.0°, 90.0° and 120.0°), with a face of 6.461 × 5.200 Å at 90.0°. Energies are on a 3×2 k-mesh that is shifted off Γ. Levels are on a 3×4 one with Γ, which can miss a band's edge, and so are HSE06's energies, as differences from r²SCAN+rVV10's. One-shot HSE06 is HSE06's energy and levels on r²SCAN+rVV10's orbitals, without self-consistency. There is no vibrational energy, substrate or electrode. The cell has 24 cation sites, 4 in each layer, so the dopants aren't dilute. At each depth the learned potential PET-MAD, with an electrostatic term of ours, searched their sites and surroundings, from the undoped film's r²SCAN+rVV10 structure. The dopants stay in the named layers of cations, or for an anion beside them, and anything that only balances their charge may lie about a layer further. The middle is only 2 layers under a face's, so it isn't the bulk. It is both central layers, which dopants may share, so the sign of the vacuum's step there can depend on which the search took. r²SCAN+rVV10 relaxed the lowest few, with every atom free and steps from PET-MAD, and the other functionals' values are single points on the lowest that keeps the phase, or failing that the lowest. For the solution energy the undoped film takes up 1 cation of rock-salt CaO and gives off 1 cation of wurtzite ZnO. By our own mark, a doped film keeps its phase if the bonds of the half of its cations that lie furthest from the dopants are, as vectors, within 0.16 Å of the undoped film's on average.", "known_errors": ["r²SCAN+rVV10's segregation energies, against 4 estimated from annealed surfaces (Y in ZrO2 and Al2O3, Ca in MgO and Mg in Al2O3): 143% off on average (our mark is 50%), and 3 are too large in size; 4 of 4 have the right sign. This missed our marks. Their trends across dopants, and the solution energies, are unchecked.", "The crystals' ionisation energies in HSE06, one-shot or self-consistent, against 9 from photoemission on oxides and GaN: 7% off on average (our mark is 10%), and 3 are too large in size; the changes between them are 71% off (mark 50%), and 24 of 27 go the right way. This missed our marks.", "A search with twice the effort, from another seed, found a lower form, by over 0.05 eV a cell, in 3 of 35 of the dopants' depths that keep their phase. The largest gain was 1.05 eV a cell, or 70% of their mean solution energy.", "In PBEsol, Quantum ESPRESSO's energies for each area differ from VASP's by 1.1% on average, in 82 of our bare films.", "On average over the 27 of our bare ZnO films that had both, one-shot HSE06 differs from self-consistent HSE06 by 0.4% in the energy for each area, +0.32 eV (+5.0%) in the ionisation energy and +0.09 eV (+3.4%) in the gap.", "A dopant's own empty level may be further off. One-shot gaps are wider than self-consistent ones by 10% in TiO2, 32% in CeO2, and within 5% of them in our other compounds that had both.", "A doped film often has several nearly tied forms, and which is lowest can change the vacuum's step by 1 eV, or as much as its whole size."], "thickness_at_the_crystal's_density_nm": 1.68, "segregation_energy_eV_per_Ca": {"about": "The film's energy with the dopants there, over that with them in its middle.", "in the top layer": {"r²SCAN+rVV10": -0.499, "r²SCAN": -0.461, "PBEsol": -0.37, "LDA": -0.362, "one-shot HSE06": -0.386, "methods_agree_on_the_sign": "yes"}, "in the second layer": {"r²SCAN+rVV10": 0.01, "r²SCAN": 0.011, "PBEsol": 0.009, "LDA": 0.015, "one-shot HSE06": 0.006, "methods_agree_on_the_sign": "too close to tell"}}, "about_the_edges": "Against the vacuum beside each face. The film's own edges are its last filled and first empty levels, wherever in the film they lie.", "the_undoped_film's_own_edges_eV": {"r²SCAN+rVV10": {"top": {"ionisation_energy": 5.91, "electron_affinity": 4.8}, "bottom": {"ionisation_energy": 5.92, "electron_affinity": 4.81}, "gap": 1.11}, "one-shot HSE06": {"top": {"ionisation_energy": 6.99, "electron_affinity": 4.53}, "bottom": {"ionisation_energy": 7.01, "electron_affinity": 4.54}, "gap": 2.46}}, "about_the_sites": "Coordinations are Hoppe's effective ones, with their weighted bond lengths, and charges are Bader's.", "with_the_dopants": {"in the top layer": {"search": "PET-MAD relaxed 176 starts, of which 0 left the phase, and r²SCAN+rVV10 relaxed 1. Of PET-MAD's starts, 2 came from the forms that like dopants or hosts take.", "r²SCAN+rVV10_change_in_the_bonds_far_from_them_A": 0.0, "that_change_in_each_layer_from_the_top_A": [0.23, 0.03, 0.01, 0.0, 0.0, 0.0], "solution_energy_eV_per_Ca": {"r²SCAN+rVV10": 0.084, "r²SCAN": 0.084, "PBEsol": 0.087, "LDA": 0.11, "one-shot HSE06": 0.126, "methods_agree_on_the_sign": "yes"}, "change_from_the_undoped_film_in_the_top's_vacuum_over_the_bottom's_eV": {"r²SCAN+rVV10": -2.03, "r²SCAN": -2.04, "PBEsol": -1.96, "LDA": -1.96}, "the_film's_own_edges_eV": {"r²SCAN+rVV10": {"top": {"ionisation_energy": 3.89, "electron_affinity": 2.75}, "bottom": {"ionisation_energy": 5.93, "electron_affinity": 4.79}, "gap": 1.14}, "one-shot HSE06": {"top": {"ionisation_energy": 4.97, "electron_affinity": 2.48}, "bottom": {"ionisation_energy": 7.01, "electron_affinity": 4.52}, "gap": 2.49}}, "r²SCAN+rVV10_sites": [{"what": "Ca", "depth_under_the_top_layer_A": -0.8, "coordination": 3.0, "bond_A": 2.181, "bader_charge_e": 1.58}]}, "in the second layer": {"search": "PET-MAD relaxed 176 starts, of which 0 left the phase, and r²SCAN+rVV10 relaxed 1. Of PET-MAD's starts, 2 came from the forms that like dopants or hosts take.", "r²SCAN+rVV10_change_in_the_bonds_far_from_them_A": 0.02, "that_change_in_each_layer_from_the_top_A": [0.08, 0.17, 0.08, 0.03, 0.02, 0.01], "solution_energy_eV_per_Ca": {"r²SCAN+rVV10": 0.593, "r²SCAN": 0.556, "PBEsol": 0.466, "LDA": 0.487, "one-shot HSE06": 0.519, "methods_agree_on_the_sign": "yes"}, "change_from_the_undoped_film_in_the_top's_vacuum_over_the_bottom's_eV": {"r²SCAN+rVV10": 0.22, "r²SCAN": 0.22, "PBEsol": 0.2, "LDA": 0.2}, "the_film's_own_edges_eV": {"r²SCAN+rVV10": {"top": {"ionisation_energy": 6.06, "electron_affinity": 4.96}, "bottom": {"ionisation_energy": 5.86, "electron_affinity": 4.75}, "gap": 1.1}, "one-shot HSE06": {"top": {"ionisation_energy": 7.15, "electron_affinity": 4.68}, "bottom": {"ionisation_energy": 6.94, "electron_affinity": 4.48}, "gap": 2.46}}, "r²SCAN+rVV10_sites": [{"what": "Ca", "depth_under_the_top_layer_A": 3.25, "coordination": 4.0, "bond_A": 2.2, "bader_charge_e": 1.54}]}, "in the middle": {"search": "PET-MAD relaxed 176 starts, of which 0 left the phase, and r²SCAN+rVV10 relaxed 1. Of PET-MAD's starts, 2 came from the forms that like dopants or hosts take.", "r²SCAN+rVV10_change_in_the_bonds_far_from_them_A": 0.03, "that_change_in_each_layer_from_the_top_A": [0.03, 0.05, 0.16, 0.09, 0.03, 0.02], "solution_energy_eV_per_Ca": {"r²SCAN+rVV10": 0.583, "r²SCAN": 0.545, "PBEsol": 0.457, "LDA": 0.472, "one-shot HSE06": 0.512, "methods_agree_on_the_sign": "yes"}, "change_from_the_undoped_film_in_the_top's_vacuum_over_the_bottom's_eV": {"r²SCAN+rVV10": 0.15, "r²SCAN": 0.15, "PBEsol": 0.14, "LDA": 0.14}, "the_film's_own_edges_eV": {"r²SCAN+rVV10": {"top": {"ionisation_energy": 5.98, "electron_affinity": 4.84}, "bottom": {"ionisation_energy": 5.84, "electron_affinity": 4.7}, "gap": 1.14}, "one-shot HSE06": {"top": {"ionisation_energy": 7.06, "electron_affinity": 4.56}, "bottom": {"ionisation_energy": 6.92, "electron_affinity": 4.42}, "gap": 2.5}}, "r²SCAN+rVV10_sites": [{"what": "Ca", "depth_under_the_top_layer_A": 6.09, "coordination": 4.0, "bond_A": 2.199, "bader_charge_e": 1.54}]}}, "r²SCAN+rVV10_structure_with_the_dopants_in_the_top_layer": {"cell_A": [[6.461, 0.0, 0.0], [0.0, 5.2, 0.0], [0.0, 0.0, 29.3]], "fractional_positions": {"Ca": "0.0005 0.4882 0.7604", "O": "0.0005 0.9100 0.7543; 0.5005 0.8777 0.7496; 0.7499 0.3741 0.7153; 0.2511 0.3741 0.7153; 0.2493 0.8741 0.6545; 0.7511 0.8741 0.6545; 0.5003 0.3746 0.6211; 0.0003 0.3709 0.6197; 0.4997 0.8752 0.5589; 0.9997 0.8741 0.5581; 0.2510 0.3744 0.5254; 0.7485 0.3743 0.5254; 0.2493 0.8742 0.4629; 0.7488 0.8742 0.4629; 0.9991 0.3743 0.4301; 0.4991 0.3741 0.4299; 0.9990 0.8722 0.3678; 0.4990 0.8722 0.3676; 0.7493 0.3740 0.3343; 0.2489 0.3740 0.3343; 0.7490 0.8735 0.2723; 0.2488 0.8735 0.2723; 0.4989 0.3795 0.2397; 0.9989 0.3796 0.2396", "Zn": "0.5005 0.5352 0.7322; 0.2471 0.9930 0.7201; 0.7539 0.9930 0.7201; 0.2459 0.4953 0.6512; 0.7547 0.4953 0.6512; 0.5002 0.9942 0.6231; 0.0002 0.9907 0.6222; 0.4997 0.4955 0.5575; 0.9997 0.4950 0.5562; 0.2506 0.9948 0.5267; 0.7487 0.9948 0.5267; 0.2496 0.4945 0.4616; 0.7486 0.4945 0.4616; 0.9991 0.9951 0.4315; 0.4990 0.9951 0.4314; 0.9991 0.4914 0.3658; 0.4991 0.4915 0.3656; 0.7492 0.9971 0.3375; 0.2489 0.9971 0.3375; 0.7490 0.4953 0.2677; 0.2488 0.4953 0.2677; 0.4989 0.0310 0.2513; 0.9989 0.0311 0.2512"}}, "run_times": ["a crystal's r²SCAN+rVV10 relaxation in VASP, with steps from PET-MAD, 2 runs (2 to 4 atoms): 283 to 430 s each on 8 vCPUs (AMD EPYC).", "a search of the faces with the learned potential PET-MAD, 4 runs (24 to 48 atoms): 106 to 250 s each on 16 vCPUs (AMD EPYC, Intel Xeon).", "a film's r²SCAN+rVV10 relaxation in VASP, with steps from PET-MAD, 3 runs (24 to 48 atoms): 346 to 1,386 s each on 16 vCPUs (Intel Xeon).", "a film's r²SCAN+rVV10 relaxation in VASP, with steps from PET-MAD, 4 runs (48 atoms): 555 to 1,067 s each on 32 vCPUs (AMD EPYC, Intel Xeon).", "a search of the dopants' sites with the learned potential PET-MAD, 6 runs (48 atoms): 50 to 115 s each on 32 vCPUs (AMD EPYC, Intel Xeon).", "a search of the dopants' sites with the learned potential PET-MAD, 3 runs (48 atoms): 32 to 37 s each on 8 vCPUs (AMD EPYC).", "a film's single points in VASP, in r²SCAN+rVV10, r²SCAN, PBEsol and the LDA, with Bader's charges by critic2, 4 runs (48 atoms): 1,096 to 2,022 s each on 32 vCPUs (AMD EPYC, Intel Xeon).", "a film's one-shot HSE06 single point in VASP, after one in r²SCAN+rVV10, 4 runs (48 atoms): 2,017 to 2,647 s each on 16 vCPUs (AMD EPYC, Intel Xeon).", "a crystal's single points in VASP, in r²SCAN+rVV10, r²SCAN, PBEsol and the LDA, with Bader's charges by critic2, 3 runs (2 to 8 atoms): 212 to 281 s each on 8 vCPUs (AMD EPYC, Intel Xeon).", "a crystal's one-shot HSE06 single point in VASP, after one in r²SCAN+rVV10 (8 atoms): 327 s on 16 vCPUs (AMD EPYC).", "a crystal's one-shot HSE06 single point in VASP, after one in r²SCAN+rVV10, 2 runs (2 to 4 atoms): 258 to 370 s each on 8 vCPUs (AMD EPYC)."]}